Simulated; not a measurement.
{"formula": "Fe2Si3", "space_group": "P-3m1", "property": "band gap", "method": {"name": "HSE06, without phonons or spin–orbit coupling", "program": "dft", "known_error": "In our tests HSE06 closed several narrow gaps, of up to 0.3 eV, and an optical one of 0.75 eV. A zero can also be false where the real crystal has a lower symmetry."}, "notes": ["The remaining notes are on the crystal's structure and ground state.", "r²SCAN puts the magnetic metals Cr, Fe and Co too low in energy beside many of their compounds, so one that has been made can seem unstable, most of all where that element is among its competing phases."], "values": {"band_gap_eV": 0.0}, "structure": {"cell": {"a": 3.807, "c": 4.634}, "sites": [["Fe", "2d", "1/3", "2/3", 0.1513], ["Si", "1a", 0, 0, 0], ["Si", "2d", "1/3", "2/3", 0.6417]], "relaxed_in": "r²SCAN", "starting_structure": "a calculated one from the Alexandria database"}, "ground_state": {"method": "r²SCAN", "program": "dft", "energy_above_hull_meV_per_atom": 107, "band_gap_eV": 0.0, "magnetic_order": "none"}, "notes_on_the_results": {"notes": ["The remaining notes are on the crystal's structure and ground state.", "Another structure of this formula, one built by analogy with a form of Ru₂Si₃, in space group Pbcn, lies 27 meV per atom below the crystal."]}, "run_times": {"this_property": ["HSE06 single point with band energies (5 atoms, 288 k-points, bands at 4 k-points): 13 s on 16 vCPUs (AMD EPYC)."]}}